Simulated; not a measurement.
{"formula": "Ta5Cr", "space_group": "C2/m", "property": "altermagnetism and spin splitting", "method": {"name": "r²SCAN", "program": "dft", "known_error": "Its classing of a given order agreed with a second analysis for all 137 antiferromagnets in our tests, so it is as sure as the calculated order and structure."}, "notes": ["The values leave out spin–orbit coupling.", "The remaining notes are on the crystal's structure and ground state.", "r²SCAN puts the magnetic metals Cr, Fe and Co too low in energy beside many of their compounds, so one that has been made can seem unstable, most of all where that element is among its competing phases."], "caution": "The crystal's structure or ground state is in some doubt; see the notes after the results.", "values": {"is_altermagnet": false, "largest_spin_moment_within_a_sphere_μB": 0.6}, "structure": {"cell": {"a": 10.291, "b": 3.207, "c": 6.517, "beta": 108.35}, "sites": [["Ta", "2a", 0, 0, 0], ["Ta", "4i", 0.3372, 0, 0.1804], ["Ta", "4i", 0.3432, 0, 0.6587], ["Cr", "2c", 0, 0, 0.5]], "relaxed_in": "r²SCAN", "starting_structure": "a calculated one from the Alexandria database"}, "ground_state": {"method": "r²SCAN", "program": "dft", "energy_above_hull_meV_per_atom": 78, "magnetic_order": "antiferromagnetic", "kind_of_order_is_decided_in_this_method": false}, "notes_on_the_results": {"notes": ["In the calculated order, spins are parallel out to 3.21 Å, and opposed in all of the Cr–Cr pairs at 5.39 Å and in none at 6.41 Å. The real crystal's pattern can be another.", "It isn't an altermagnet, since a translation takes one spin's atoms to the other's, which makes the two spins' bands the same at every k-point. None of the orders that were searched is one.", "The remaining notes are on the crystal's structure and ground state.", "The magnetic order is undecided, since the lowest states are too close to rank with confidence. DFT often gives a metal weak moments that the real one lacks, so this one's may not be real."]}}